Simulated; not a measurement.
{"formula": "PdCr2S4", "space_group": "Fd-3m", "property": "Bader charges", "method": {"name": "r²SCAN, with Bader's analysis of the density", "program": "our DFT code", "known_error": "In our tests on over 100 crystals, our DFT code's and VASP's mean charges of an element differed by 0.01 e in the median, and by about 0.3 e at most, in perchlorates, where our DFT code's match a calculation with all the electrons."}, "notes": ["A Bader charge is not an oxidation state: in a salt it's usually smaller, and in an alloy it also counts how the atoms share the space.", "Our own script averages the atoms' charges, and gives any maximum of the density on a bond between two like atoms of a non-metal or metalloid to those atoms.", "Electrons between the atoms, as in an electride, count as an atom's unless the density has a maximum there.", "The remaining notes are on the crystal's structure and ground state.", "Without a U, r²SCAN can turn an insulating sulfide or selenide with moments into a metal, as r²SCAN did GaV₄S₈ in our tests, though most such metals had no gap in HSE06 either.", "r²SCAN can give a metal moments that are too large, or that the real one lacks, and can choose the wrong order."], "values": {"mean_charges_e": {"Pd": 0.39, "Cr": 1.38, "S": -0.79}, "mean_basin_volumes_Å3": {"Pd": 19.6, "Cr": 9.5, "S": 21.3}}, "structure": {"origin_choice": 2, "cell": {"a": 9.968}, "sites": [["Pd", "8a", 0.125, 0.125, 0.125], ["Cr", "16d", 0.5, 0.5, 0.5], ["S", "32e", 0.261, 0.261, 0.261]], "relaxed_in": "r²SCAN", "starting_structure": "a calculated one from the Alexandria database"}, "ground_state": {"method": "r²SCAN", "program": "our DFT code", "energy_above_hull_meV_per_atom": 83, "magnetic_order": "ferrimagnetic"}, "run_times": {"this_property": ["Our DFT code, r²SCAN single point with Bader charges (14 atoms, 7×7×7 k-mesh, spin-polarised): 57 s on 4 vCPUs (AMD EPYC)."]}}